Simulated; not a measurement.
{"formula": "CsPbTbCl6", "space_group": "P312", "property": "effective masses", "method": {"name": "r²SCAN+rVV10 without spin–orbit coupling or phonons, as the bare bands' conductivity masses, averaged over each edge's carriers at 300 K", "program": "Our DFT code and BoltzTraP2 26.3.1"}, "notes": ["A carrier's mass is the harmonic mean over directions.", "The distance to the next band is the least at one k-point, among the states within 0.1 eV of the edge.", "Spin–orbit coupling on its heavy atoms can change the masses markedly.", "Real 4f levels, which are left out, can lie within the gap, and then take the place of a band edge.", "Coordinates of k are in the reciprocal axes of the conventional cell.", "The remaining notes are on the crystal's structure and ground state.", "Tb is calculated as trivalent, with its 4f electrons held in the core, so their moment and levels are left out. Its PAW file is pslibrary's, regenerated with an added f projector that was set by agreement with VASP.", "The gap in r²SCAN+rVV10 is usually too narrow, but the 4f levels that are left out, above all Pr's and Tb's, can really lie inside a wide gap, and make the real one narrower still.", "With spin–orbit coupling a gap in r²SCAN+rVV10 is usually too narrow, so it needn't be nearer the real one than the gap without.", "The ground state's values with spin–orbit coupling are our DFT code's without it, plus the changes that VASP finds in r²SCAN, since our DFT code can't add it with our PAW files that hold 4f electrons in the core."], "caution": "Some of these results are doubtful; see the notes after them.", "values": {"electron_mass_mₑ": 2.7, "electron_masses_by_direction_mₑ": {"in the ab plane": 2.5, "along c": 3.0}, "electron_density_of_states_mass_mₑ": 3.8, "effective_density_of_conduction_states_at_300_K_per_cm3": 1.8e+20, "conduction_bottom_at": "A", "distance_to_the_next_conduction_band_eV": 0.06, "hole_mass_mₑ": 7.7, "hole_masses_by_direction_mₑ": {"in the ab plane": 5.9, "along c": 20}, "hole_density_of_states_mass_mₑ": 8.0, "effective_density_of_valence_states_at_300_K_per_cm3": 5.6e+20, "valence_top_at": "near k = (0.33, 0.33, 0.36)", "distance_to_the_next_valence_band_eV": 0.77}, "structure": {"cell": {"a": 7.333, "c": 7.074}, "sites": [["Cs", "1a", 0, 0, 0], ["Pb", "1d", "1/3", "2/3", 0.5], ["Tb", "1f", "2/3", "1/3", 0.5], ["Cl", "6l", 0.3926, 0.0232, 0.7197]], "relaxed_in": "r²SCAN+rVV10", "starting_structure": "a calculated one from the Alexandria database"}, "ground_state": {"method": "r²SCAN+rVV10", "program": "our DFT code", "energy_above_hull_meV_per_atom": 62, "magnetic_order_without_4f_moments": "none"}, "notes_on_the_results": {"notes": ["The remaining notes are on the crystal's structure and ground state.", "The ground state's band edges weren't searched for again with spin–orbit coupling, so its gap with that may be too wide."], "on_the_method": {"known_error": "We have no test on bands as narrow as its holes', whose masses depend strongly on the functional, and whose real carriers often hop as small polarons."}}, "run_times": {"this_property": ["Our DFT code, r²SCAN+rVV10 single point with band energies, 2 runs (9 atoms, 4×4×4 k-mesh): 19 s (bands at 33 k-points) and 20 s (bands at 6 k-points) on 4 vCPUs (Intel Xeon).", "Our DFT code, r²SCAN+rVV10 single point with band energies, 3 runs (9 atoms, 4×4×4 k-mesh): from 25 s (bands at 164 k-points) to 50 s (bands at 320 k-points) on 16 vCPUs (Intel Xeon), summing to 1.8 min.", "BoltzTraP2, band interpolation and Boltzmann transport (9 atoms, 6 bands, 167 irreducible k-points): 4 s on 4 vCPUs (AMD EPYC).", "Together these used 32 vCPU-minutes."]}}